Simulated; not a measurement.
{"property": "energy of a planar fault", "host": "Ti", "host_structure": "hcp", "fault": "I3 (T2) stacking fault on (0 0 0 1)", "series": ["The I3 (T2) stacking fault on (0 0 0 1) in hcp crystals", "Planar faults in hcp Ti"], "definition": "The energy is the excess over the perfect crystal, for each unit of the fault's area.", "method": "r²SCAN, with plane waves and PAW, in a periodic cell of 12 atoms with no vacuum, and one fault in its 28 Å. The stacking defines the structure, so none was searched for. The atoms and the cell relaxed along the normal, keeping the threefold symmetry. The plane waves faded out smoothly about a cutoff of 360 eV, with Gaussian smearing of 0.2 eV, and energies are taken to zero width. It was relaxed on 21×21×3 k-points, and its energy is on 38×38×4. The DFT code's search for lower electronic states ran on each final structure, and included magnetic ones. PBEsol, RPBE and LDA repeated it as single points on r²SCAN's structures, at 330, 330 and 330 eV. The structures were scaled by 0.989 for PBEsol, 1.011 for RPBE and 0.976 for LDA, which brings the pure host to that functional's own volume. There is no spin–orbit coupling, and no vibration or temperature. Neighbours are listed out to 3.51 Å, or to 1.22 times the nearest one's distance if that is more.", "known_errors": "Against measured intrinsic faults in eight fcc metals, three of them from compilations, the median error was 7% (11 mJ/m²) in r²SCAN, 9% in PBEsol and 21% in RPBE. Other stackings weren't checked, nor any hcp metal but Co. Cells half as long again moved 14 faults' energies by 1.2 mJ/m² (0.5%) on average, and at most by 9 (2.5%). A metal's expansion is an estimate, corrected by the finer mesh's stress and a guessed stiffness, and can differ by 0.05 Å from its relaxed structure's.", "fault_energy_mJ_per_m2": {"r2SCAN": 383, "PBEsol": 384, "RPBE": 335, "LDA": 415}, "agreement": "The methods agree on the sign. They span 80, or 21% of their mean size.", "at_the_fault_r2SCAN": {"energy_for_each_cell_of_the_plane_meV": 178.5, "area_of_that_cell_ang2": 7.46, "on_the_coarser_mesh_mJ_per_m2": 383, "expansion_along_the_normal_ang": 0.09, "before_relaxing_mJ_per_m2": 395, "layers_by_cubic_or_hexagonal_stacking": "hhhhhchchhhh", "nearest_inequivalent_atoms": [{"element": "Ti", "height_ang": -4.67, "stacking": "hexagonal", "neighbours_ang": "3 Ti at 2.870, 3 Ti at 2.894, 6 Ti at 2.936"}, {"element": "Ti", "height_ang": -2.35, "stacking": "cubic", "neighbours_ang": "3 Ti at 2.870, 3 Ti at 2.898, 6 Ti at 2.936"}, {"element": "Ti", "height_ang": 0.0, "stacking": "hexagonal", "neighbours_ang": "6 Ti at 2.898, 6 Ti at 2.936"}]}, "perfect_crystal_r2SCAN": {"space_group": "P6_3/mmc (194)", "unstrained_cell_to_which_the_indices_refer": {"a_ang": 2.936, "b_ang": 2.936, "c_ang": 4.639, "alpha": 90.0, "beta": 90.0, "gamma": 120.0}, "bulk_modulus_at_fixed_shape_and_sites_GPa": 117, "atoms": [{"element": "Ti", "neighbours_ang": "6 Ti at 2.873, 6 Ti at 2.936"}]}, "structure_r2SCAN": {"space_group": "P-6m2 (187)", "cell_ang": [[2.936, 0.0, 0.0], [1.468, 2.543, 0.0], [0.0, 0.0, 27.921]], "atoms_ang": ["Ti 0.000 0.000 -0.040", "Ti 1.468 0.848 2.277", "Ti 0.000 0.000 4.604", "Ti 1.468 0.848 6.909", "Ti 0.000 0.000 9.254", "Ti 1.468 0.848 11.570", "Ti 2.936 1.695 13.920", "Ti 1.468 0.848 16.270", "Ti 0.000 0.000 18.586", "Ti 1.468 0.848 20.931", "Ti 0.000 0.000 23.236", "Ti 1.468 0.848 25.563"]}, "run_times": ["r²SCAN relaxation of the perfect crystal, in the DFT code (2 atoms): 17 s on 8 vCPUs (AMD EPYC).", "r²SCAN relaxation of a fault, with single points of it and of the perfect crystal, in the DFT code (12 atoms): 824 s on 16 vCPUs (Intel Xeon).", "PBEsol search for the perfect crystal's volume, in the DFT code (2 atoms): 5 s on 8 vCPUs (AMD EPYC).", "PBEsol single points on r²SCAN's structures, in the DFT code (12 atoms): 104 s on 16 vCPUs (Intel Xeon).", "RPBE search for the perfect crystal's volume, in the DFT code (2 atoms): 7 s on 8 vCPUs (AMD EPYC).", "RPBE single points on r²SCAN's structures, in the DFT code (12 atoms): 110 s on 16 vCPUs (Intel Xeon).", "LDA search for the perfect crystal's volume, in the DFT code (2 atoms): 5 s on 8 vCPUs (AMD EPYC).", "LDA single points on r²SCAN's structures, in the DFT code (12 atoms): 62 s on 16 vCPUs (Intel Xeon)."]}